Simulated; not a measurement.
{"formula": "Mg30ZnSnO32", "space_group": "P4/mmm", "property": "orbital make-up of the electronic states", "method": {"name": "r²SCAN, with Löwdin's projections of the states", "program": "our DFT code", "known_error": "In our tests on 61 crystals, our DFT code and VASP agreed within 0.05 eV on a centre and 1 point on a share nine times in ten, but another choice of orbitals often changes a share by 10 to 60% of itself, and typically moves a centre by 0.1 eV, or by 0.3 for an early metal's d and 0.7 for a metal's p."}, "notes": ["Our DFT code projects the states on free atoms' orbitals, made orthogonal by Löwdin's method, and our own script averages over energy, so counts and shares are approximate.", "A shell's centre is the mean energy of the middle 80% of its filled states, over all its element's atoms, and its marks are the means around their 10% and 90% points. Its count includes its share of the bonds, so a formally empty shell has one too.", "What a shell has below the lowest energy that is counted, as in the 2s bands of N, O and F, is left out, so its count can be short.", "In our tests against measurement (in arXiv:1505.05245 and arXiv:2007.11150), r²SCAN put the d states of Zn and Cd 1.6 to 3.2 eV too high.", "Energies are from the valence-band top, and states are counted down to −12 eV, or −17 for Zn 3d and Sn 5s. A shell may have gaps between its marks, so its centre is a mean and needn't be a level. Weight in a distant band can pull a mark far out, and the centre too.", "The shares of the highest filled and the lowest empty state are means over any states that are degenerate with them. Those within 0.3 eV can differ, since a flatter band nearby can outweigh that state.", "These states are calculated without spin–orbit coupling, which would split Sn 5p.", "The remaining notes are on the crystal's structure and ground state.", "The gap in r²SCAN is typically 20 to 30% too narrow, by our tests."], "caution": "Some of these results are doubtful; see the notes after them.", "structure": {"cell": {"a": 8.509, "c": 8.48}, "sites": [["Mg", "1a", 0, 0, 0], ["Mg", "1b", 0, 0, 0.5], ["Mg", "2e", 0, 0.5, 0.5], ["Mg", "2f", 0, 0.5, 0], ["Mg", "4j", 0.2496, 0.2496, 0], ["Mg", "4k", 0.2456, 0.2456, 0.5], ["Mg", "8s", 0.2494, 0, 0.2493], ["Mg", "8t", 0.2448, 0.5, 0.2452], ["Zn", "1c", 0.5, 0.5, 0], ["Sn", "1d", 0.5, 0.5, 0.5], ["O", "2g", 0, 0, 0.2493], ["O", "2h", 0.5, 0.5, 0.2297], ["O", "4i", 0, 0.5, 0.2476], ["O", "4l", 0.2484, 0, 0], ["O", "4m", 0.2465, 0, 0.5], ["O", "4n", 0.2413, 0.5, 0], ["O", "4o", 0.23, 0.5, 0.5], ["O", "8r", 0.2505, 0.2505, 0.2502]], "relaxed_in": "r²SCAN", "starting_structure": "a calculated one from the Materials Project"}, "values": {"filled_shells": {"Zn 3d": {"electrons_per_atom": 9.9, "centre_eV": -7.04, "lower_mark_eV": -7.9, "upper_mark_eV": -4.6}, "Sn 5s": {"electrons_per_atom": 1.7, "centre_eV": -4.78, "lower_mark_eV": -9.6, "upper_mark_eV": -0.1}, "Sn 5p": {"electrons_per_atom": 1.1, "centre_eV": -6.69, "lower_mark_eV": -8.0, "upper_mark_eV": -4.6}, "O 2p": {"electrons_per_atom": 5.5, "centre_eV": -5.12, "lower_mark_eV": -7.1, "upper_mark_eV": -3.8}}, "shares_within_0.3_eV_of_the_valence_band_top_percent": {"O 2p": 47, "Sn 5s": 39, "Zn 3d": 1, "the rest": 14}, "shares_within_0.3_eV_of_the_conduction_band_bottom_percent": {"Sn 5p": 20, "O 2p": 15, "Sn 5s": 2, "the rest": 63}, "shares_of_the_highest_filled_state_percent": {"O 2p": 49, "Sn 5s": 38, "Zn 3d": 1, "the rest": 12}, "shares_of_the_lowest_empty_state_percent": {"Sn 5p": 21, "O 2p": 16, "the rest": 63}}, "ground_state": {"method": "r²SCAN", "program": "our DFT code", "energy_above_hull_meV_per_atom": 65, "magnetic_order": "none"}, "notes_on_the_results": {"notes": ["The rest of the states lies in shells that aren't named, such as most elements' outer s, or in no orbital, as between the atoms. At the conduction-band bottom it is so large that the named shells are a poor description. Most metals' empty p shells aren't projected on, so their neighbours' counts and shares take in part of that weight."]}, "run_times": {"this_property": ["Our DFT code, r²SCAN single point with density of states (64 atoms, 3×3×3 k-mesh, 7×7×7 k-mesh for the density of states): 1.8 min on 16 vCPUs (Intel Xeon)."]}}